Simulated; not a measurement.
{"formula": "CeTc4P2", "space_group": "Cmmm", "property": "magnetic ground state among collinear orders", "method": {"name": "r²SCAN", "program": "dft", "known_error": "On compounds of Ce, Yb and the actinides in our tests, it told rightly whether a magnet has a net moment or is an antiferromagnet in 29 of 41, and gave moments to 30 of 43 that have no magnetic order. Its competing phases and elements may have used any of our builds. Put on one zero, their energies agreed within 0.13 meV per atom in nine of ten, but about one magnetic run in fifty ended in another state."}, "notes": ["The moments are spins alone, and a site's is that within a sphere whose radius is about 0.4 of its atom's shortest bond.", "r²SCAN leaves the 4f electron of trivalent Ce at the Fermi level, which can make an insulator a metal. A partly filled 4f shell has several states in r²SCAN, and a calculation can end in one that is up to 0.1 eV per atom above the lowest.", "r²SCAN can give a metal moments that are too large, or that the real one lacks, and can choose the wrong order.", "The moment on Ce is the spin alone, without the orbital moment, which opposes the spin and is usually larger."], "caution": "Some of these results are doubtful; see the notes after them.", "values": {"magnetic_order": "antiferromagnetic", "kind_of_order_is_decided_in_this_method": true, "net_moment_μB_per_formula_unit": 0.0, "site_moments_μB": {"Ce": [0.74, -0.74]}, "list_of_orders": [{"order": "the ground state's order (spins opposed in all of the Ce–Ce pairs at 4.02 Å, all at 4.07 Å and half at 7.09 Å)", "energy_meV_per_magnetic_atom": -9.3}, {"order": "spins opposed in all of the Ce–Ce pairs at 4.02 Å, none at 4.07 Å and all at 7.09 Å", "energy_meV_per_magnetic_atom": -4.3}, {"order": "spins opposed in all of the Ce–Ce pairs at 4.02 Å, none at 4.07 Å and none at 7.09 Å", "energy_meV_per_magnetic_atom": -3.4}, {"order": "spins opposed in none of the Ce–Ce pairs at 4.02 Å, none at 4.07 Å and all at 7.09 Å", "energy_meV_per_magnetic_atom": -3.1}, {"order": "parallel spins", "energy_meV_per_magnetic_atom": 0}]}, "structure": {"cell": {"a": 4.073, "b": 13.576, "c": 4.02}, "sites": [["Ce", "2a", 0, 0, 0], ["Tc", "4i", 0, 0.3067, 0], ["Tc", "4j", 0, 0.1845, 0.5], ["P", "4j", 0, 0.41, 0.5]], "relaxed_in": "r²SCAN", "starting_structure": "a calculated one from the Alexandria database"}, "ground_state": {"method": "r²SCAN", "program": "dft", "energy_above_hull_meV_per_atom": 0}, "notes_on_the_results": {"notes": ["By their coarse meshes of k-points, the list's energies can be several meV off.", "Spins are opposed in all of the Ce–Ce pairs at 4.02 Å and in all at 4.07 Å. The spins form alternating (111) layers, 2.8 Å apart.", "This is the lowest state found from seven collinear starts. The list's distances and energies, per Ce, are from rougher runs with fewer k-points, on the structure relaxed from parallel spins. With the full k-points, and relaxed only where that promised a gain, this state lies 8.8 meV per Ce below parallel spins. Relaxing this order promised next to no gain, so its structure is the one to which the parallel start relaxed. The list leaves out further states, from −0.3 up."]}}